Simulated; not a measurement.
{"formula": "FeTiSbO6", "space_group": "P-31c", "property": "electric field gradients and quadrupole couplings", "method": {"name": "r²SCAN+U (U = 2.5 eV on Fe and 1.4 eV on Ti)", "program": "dft", "known_error": "In our tests on 74 crystals, none a known magnet or with a U, 83 quadrupole couplings lay typically 10% from the measured ones, but small ones can be far off, and in four salts with nearly degenerate d orbitals Fe's Mössbauer splittings were mostly 1.6 to 3 times too large."}, "notes": ["The gradients are for atoms at rest. Vzz is the tensor's principal value of largest size. A coupling is the size of eQVzz/h, for the isotope's tabulated quadrupole moment Q (Stone, IAEA, INDC(NDS)-0833, 2021).", "Spin–orbit coupling is left out, which can move the gradients at and beside Sb. In our tests it moved some heavy elements' by next to nothing, and Bi's in Bi₂Se₃ by over half.", "The gradients are those of the magnetic state, whose order, uneven filling of the orbitals or slight distortion can give a site a gradient or an asymmetry that the structure's symmetry forbids. Where it makes a site's atoms differ, the largest is given. An NQR line leaves out the hyperfine field of that order, which would split it.", "The remaining notes are on the crystal's structure and ground state.", "In our tests on oxides, the gap in r²SCAN with a U missed measured ones by 0.5 eV on average, and was about as often too wide as too narrow.", "r²SCAN+U can choose the wrong magnetic order, or give one to a crystal that really has none."], "caution": "Some of these results are doubtful; see the notes after them.", "structure": {"cell": {"a": 5.069, "c": 8.771}, "sites": [["Fe", "2b", 0, 0, 0], ["Ti", "2c", "1/3", "2/3", 0.25], ["Sb", "2d", "2/3", "1/3", 0.25], ["O", "12i", 0.003, 0.3426, 0.1297]], "relaxed_in": "r²SCAN+U (U = 2.5 eV on Fe and 1.4 eV on Ti)", "starting_structure": "a calculated one from the Alexandria database"}, "values": {"sites": {"Fe": {"Vzz_1e21_V_per_m2": 0.012, "asymmetry": 0.0}, "Ti": {"Vzz_1e21_V_per_m2": 2.18, "asymmetry": 0.0, "isotope": "49Ti", "quadrupole_coupling_size_MHz": 13.0, "highest_NQR_line_MHz": 2.79}, "Sb": {"Vzz_1e21_V_per_m2": 3.99, "asymmetry": 0.0, "Vzz_axis": "along c", "isotope": "121Sb", "quadrupole_coupling_size_MHz": 52.3, "highest_NQR_line_MHz": 15.7}, "O": {"Vzz_1e21_V_per_m2": 7.79, "asymmetry": 0.93, "isotope": "17O", "quadrupole_coupling_size_MHz": 4.82, "highest_NQR_line_MHz": 1.29}}}, "ground_state": {"method": "r²SCAN+U", "program": "dft", "energy_above_hull_meV_per_atom": 109, "magnetic_order": "antiferromagnetic"}, "notes_on_the_results": {"notes": ["By Löwdin's projections, Sb's p orbital along the axis of Vzz holds 0.58 electrons, and the two across it 0.60 each on average. These counts move charge from anions to cations, so they compare only between sites with like neighbours, and to about 0.03 electron. In our tests an imbalance of under 0.2 electron followed the gradient poorly.", "Where the asymmetry is near 1, Vzz's sign and axis say little.", "The remaining notes are on the crystal's structure and ground state.", "Another structure of this formula, one from the Materials Project in space group P4_2nm, lies 102 meV per atom below the crystal."]}, "run_times": {"this_property": ["r²SCAN+U single point with electric field gradients (18 atoms, 320 k-points, spin-polarised): 21 s on 16 vCPUs (Intel Xeon).", "r²SCAN+U single point (18 atoms, 320 k-points, spin-polarised): 54 s on 16 vCPUs (Intel Xeon).", "Together these used 20 vCPU-minutes."]}}